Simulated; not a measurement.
{"formula": "Hf2FeZn", "space_group": "P4/mmm", "property": "magnetocrystalline anisotropy and orbital moments", "method": {"name": "r²SCAN with spin–orbit coupling, in the projected form, by second variation, summed by tetrahedra", "program": "dft", "known_error": "On 20 ferromagnetic metals in our tests, given their measured structures and orders, it had the measured easy direction for 16 and the anisotropy constant within a factor of two for 10, but another order can reverse its sign. r²SCAN has no unique form for spins that can tilt. On 60 random magnets with small cells, in the DFT code but with smearing, older PAW data and coarser k-meshes, the spin–orbit part in its multicollinear form, which we trust less, differed from the projected form's by a median of 21%, and had the other sign for 6. In the projected form, second variation came within 10% of self-consistent runs for 56 of the 58 of those that had both."}, "notes": ["With so heavy an element, second variation can be a third off a self-consistent result.", "The anisotropy is for 0 K, and includes the dipolar energy. We haven't tested the orbital moments against measurements.", "The remaining notes are on the crystal's structure and ground state.", "r²SCAN puts the magnetic metals Cr, Fe and Co too low in energy beside many of their compounds, so one that has been made can seem unstable, most of all where that element is among its competing phases.", "r²SCAN can give a metal moments that are too large, or that the real one lacks, and can choose the wrong order."], "structure": {"cell": {"a": 3.234, "c": 6.458}, "sites": [["Hf", "2g", 0, 0, 0.2352], ["Fe", "1c", 0.5, 0.5, 0], ["Zn", "1d", 0.5, 0.5, 0.5]], "relaxed_in": "r²SCAN", "starting_structure": "a calculated one from the Alexandria database"}, "values": {"anisotropy_constant_MJ_per_m3": 1.43, "anisotropy_energy_meV_per_magnetic_atom": 0.6, "easy_axis": "c", "direction_is_clear_of_the_k_point_error": true, "spin_magnetisation_T": 0.08, "orbital_moments_μB": {"spins along c": {"Hf": -0.031, "Fe": 0.053, "Zn": -0.003}, "spins along [110]": {"Hf": -0.033, "Fe": 0.034, "Zn": -0.003}}}, "ground_state": {"method": "r²SCAN", "program": "dft", "energy_above_hull_meV_per_atom": 27, "magnetic_order": "ferromagnetic"}, "notes_on_the_results": {"notes": ["Spin–orbit coupling is added to the collinear state by second variation. In r²SCAN the spin moments within atomic spheres are Hf −0.27, Fe 1.64, Zn −0.04 μB.", "The easy axis is c. Spins at right angles to it, along [110], cost 0.60 meV per magnetic atom more, so K = 1.43 MJ/m³, to within about 0.13 from the k-points and how they are summed.", "In meV per magnetic atom, the energy along [110] less that along c is made of +0.50 from spin–orbit coupling in second variation with smearing, +0.11 from removing the smearing and −0.01 from the dipolar fields between the atoms (without a sample's shape). Half the change in each element's spin–orbit energy is Hf +0.48, Fe +0.06, Zn −0.02. That splits what two elements cause together equally between them, and would add up to the first part if second order were exact.", "Orbital moments are means over a site's atoms, projected on orthogonalised (Löwdin) atomic orbitals, in second variation, and positive where parallel to the atom's spin.", "The anisotropy field 2|K|/M would be 43.0 T and the hardness 16.07, but no field, magnetic hardness or energy product is given as a value where μ₀M is under 0.2 T.", "The dipolar part is summed over the spin density of the run without spin–orbit coupling. It leaves out each atom's field on itself, taking an atom to be all the points that lie nearest to it.", "In its projected form, r²SCAN sees the spin density only along the direction that is being tested, so a tilt of the spins away from that direction has no exchange field.", "The finest k-mesh has 13,824 points. The directions' energies are summed on it by tetrahedra, which have no smearing but converge more slowly with the k-mesh. The density, the spin and orbital moments and the elements' shares have a Gaussian smearing of 0.1 eV. The PAW data and the cutoff, of 561 eV, are the defaults of the DFT code."]}, "run_times": {"this_property": ["r²SCAN single point (4 atoms, 512 k-points, spin-polarised): 12 s on 4 vCPUs (Intel Xeon).", "NumPy and SciPy, dipolar sum over the spin density: 1 s on 4 vCPUs (Intel Xeon).", "r²SCAN single point with force-theorem magnetic anisotropy, continued from the converged state, 2 runs (4 atoms, 512 k-points, spin-polarised): 75 s (4,096-point k-mesh for the non-self-consistent bands) and 2.8 min (13,824-point k-mesh for the non-self-consistent bands) on 4 vCPUs (Intel Xeon).", "Together these used 17 vCPU-minutes."]}}